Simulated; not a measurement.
{"formula": "GaGeV8S16", "space_group": "P-4m2", "property": "band gap and magnetic moments under pressure", "method": {"name": "r²SCAN, from cells of slightly less and more volume with the shape and atoms relaxed, at 0 K", "program": "dft", "known_error": "In our tests of r²SCAN on nine mostly stiff crystals without moments, the gap's dE/d ln V was on average 1.0 eV from the measured one and its dE/dP 7 meV per GPa, though a soft crystal's error per GPa can be many times that, and those tests say nothing of a magnet's slopes."}, "notes": ["The remaining notes are on the crystal's structure and ground state.", "r²SCAN can choose the wrong magnetic order, or give one to a crystal that really has none."], "caution": "Some of these results are doubtful; see the notes after them.", "structure": {"cell": {"a": 6.9, "c": 9.719}, "sites": [["Ga", "1a", 0, 0, 0], ["Ge", "1c", 0.5, 0.5, 0.5], ["V", "4j", 0.2169, 0, 0.3924], ["V", "4k", 0.2901, 0.5, 0.8956], ["S", "4j", 0.2535, 0, 0.6262], ["S", "4j", 0.2745, 0, 0.1337], ["S", "4k", 0.2348, 0.5, 0.6357], ["S", "4k", 0.2434, 0.5, 0.1289]], "relaxed_in": "r²SCAN", "starting_structure": "a calculated one from the Materials Project"}, "values": {"gap_slope_with_pressure_meV_per_GPa": 12.6, "gap_slope_with_log_volume_eV": -0.9, "least_direct_gap_slope_with_log_volume_eV": null, "log_moment_slope_with_log_volume": 1.03, "hydrostatic_bulk_modulus_GPa": 71.7}, "ground_state": {"method": "r²SCAN", "program": "dft", "energy_above_hull_meV_per_atom": 2, "band_gap_eV": 0.24, "magnetic_order": "ferrimagnetic"}, "notes_on_the_results": {"notes": ["With 1% less and more volume (steps of 0.01 in ln V), and the shape and atoms relaxed, in the same magnetic order, the pressure changes by +0.73 and −0.70 GPa, which is a bulk modulus of 71.7 GPa. Each 1% of volume changes a by 0.34% and c by 0.33%.", "The r²SCAN gap changes by +9 meV when squeezed and by −9 meV when stretched, so dE/d ln V is −0.90 eV and dE/dP is 12.6 meV per GPa.", "The least direct gap is given no slope, since the cell folds the bands of a smaller one.", "The integral of the spin density's size, which is 0.53 μB per atom, changes by −1.06% when squeezed and by +1.00% when stretched, so d ln m/d ln V is 1.03. The net moment doesn't change.", "A slope of under 1 eV in the volume is within the method's error, so even its sign is unsure.", "The remaining notes are on the crystal's structure and ground state.", "In its magnetic order, a distortion strains the crystal by up to 0.3% and shifts atoms by up to 0.03 Å, which is averaged out in the structure that is given.", "Calculated moments can open a gap as narrow as this crystal's in one that is really a metal, as r²SCAN's do in TaSe₂, though a real gap may also be wider."]}, "run_times": {"this_property": ["r²SCAN relaxation in a fixed cell, 7 runs (26 atoms, 96 k-points, spin-polarised): from 59 s (3 steps) to 8.1 min (6 steps) on 16 vCPUs, summing to 28 min.", "r²SCAN single point with band energies, 3 runs (26 atoms, 96 k-points, bands at 80 k-points, spin-polarised): 1.8 to 2.5 min each on 16 vCPUs (Intel Xeon), summing to 6.1 min.", "Together these used 9.0 vCPU-hours."]}}